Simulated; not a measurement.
{"formula": "C6H21BN3P", "space_group": "Cc", "property": "spin–orbit splittings at the band edges", "method": {"name": "r²SCAN with spin–orbit coupling", "program": "dft", "known_error": "In our tests on 11 semiconductors with no atom heavier than tellurium, r²SCAN's split-off energies were typically 5% under the measured ones (in Carrier and Wei, arXiv:cond-mat/0403409), while its gaps are usually too narrow, and its spin splittings have had only one test against measurement (Sakano et al., arXiv:1205.3005)."}, "notes": ["The bands, and so the gap, were made self-consistent with spin–orbit coupling, with no atom moved.", "Coordinates of k are in the reciprocal axes of the conventional cell.", "The remaining notes are on the crystal's structure and ground state.", "In a crystal of molecules, the gap in r²SCAN+rVV10 was typically 35 to 45% narrower than by G₀W₀ in our tests."], "values": {"r²SCAN_gap_without_the_coupling_eV": 5.2, "r²SCAN_gap_with_the_coupling_eV": 5.2, "valence_top_at": "near k = (0, 0.67, 0)", "conduction_bottom_at": "Γ", "valence_spin_splitting_meV": 1, "conduction_spin_splitting_meV": 0, "conduction_spin_splitting_coefficient_α_eV_Å": "under 0.05"}, "structure": {"cell": {"a": 12.834, "b": 10.785, "c": 7.547, "beta": 98.08}, "sites": [["C", "4a", 0, 0.038, 0], ["C", "4a", 0.0618, 0.276, 0.7391], ["C", "4a", 0.0674, 0.4247, 0.9833], ["C", "4a", 0.2232, 0.1138, 0.3701], ["C", "4a", 0.3025, 0.2034, 0.124], ["C", "4a", 0.3126, 0.4544, 0.4127], ["H", "4a", -0.0002, 0.0529, 0.4358], ["H", "4a", 0.0348, 0.1836, 0.6966], ["H", "4a", 0.035, 0.504, 0.9027], ["H", "4a", 0.0324, 0.3417, 0.633], ["H", "4a", 0.0485, 0.4357, 0.1186], ["H", "4a", 0.0744, 0.0842, 0.9904], ["H", "4a", 0.1528, 0.4248, 0.989], ["H", "4a", 0.1479, 0.277, 0.7559], ["H", "4a", 0.1486, 0.1623, 0.3281], ["H", "4a", 0.2185, 0.0216, 0.308], ["H", "4a", 0.2228, 0.2342, 0.0712], ["H", "4a", 0.2337, 0.1025, 0.5148], ["H", "4a", 0.2478, 0.4032, 0.3371], ["H", "4a", 0.2954, 0.4671, 0.55], ["H", "4a", 0.3189, 0.1179, 0.0545], ["H", "4a", 0.3168, 0.2572, 0.7283], ["H", "4a", 0.3175, 0.454, 0.8525], ["H", "4a", 0.3577, 0.2742, 0.0936], ["H", "4a", 0.3842, 0.0894, 0.7222], ["H", "4a", 0.474, 0.2404, 0.7883], ["H", "4a", 0.4931, 0.4766, 0.6419], ["B", "4a", 0.3945, 0.1999, 0.7008], ["P", "4a", 0.4097, 0.2369, 0.4592], ["N", "4a", 0.0269, 0.3065, 0.9098], ["N", "4a", 0.31, 0.184, 0.3163], ["N", "4a", 0.4121, 0.3896, 0.4089]], "relaxed_in": "r²SCAN+rVV10", "starting_structure": "a measured one from the Crystallography Open Database"}, "ground_state": {"method": "r²SCAN+rVV10", "program": "dft", "energy_above_hull_meV_per_atom": 189, "magnetic_order": "none"}, "notes_on_the_results": {"notes": ["Without the coupling, neither edge is a threefold level that lies clear of the other bands, so no split-off energy is given.", "Spins at the valence edge: the band's two branches lie within 1 meV of each other. The edge lies 0.194 Å⁻¹ from the zone-boundary point k = (1, 0, 0), where time reversal makes them meet, and 21 meV higher than the band there. That is more than the splitting, so the edge has been moved by something else, and no linear coefficient describes it.", "Spins at the conduction edge: the band's two branches lie within 1 meV of each other. Near Γ they have no splitting that is linear in k, or one with a coefficient under 0.05 eV Å.", "The remaining notes are on the crystal's structure and ground state.", "Its volume ends 7% smaller than in the measured structure from which it began. The calculation leaves out thermal and zero-point expansion."]}, "run_times": {"this_property": ["r²SCAN single point, 2 runs (64 atoms): 7 s (24 k-points) and 34 s (80 k-points) on 16 vCPUs.", "r²SCAN single point with band energies, 2 runs (64 atoms, 24 k-points): 22 s (bands at 64 k-points) and 23 s (bands at 24 k-points) on 16 vCPUs.", "r²SCAN+SOC single point with band energies (64 atoms, 24 k-points, with a search for the band edges over many further k-points): 2.3 min on 16 vCPUs (Intel Xeon).", "Together these used 59 vCPU-minutes."]}}